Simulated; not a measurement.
{"material": "amorphous SiO₂/largely crystalline HfO₂ with an oxide layer of 50% C and 50% Ta", "family": "dipole layers between amorphous silica and largely crystalline hafnia", "design": {"dopant": "Ta", "codopant": "C", "share": 50}, "added_cations_1e14_per_cm2": {"C": 3.63, "Ta": 3.63}, "method": "Learned potentials made this structure. NEP89 quenched the two films, and PET-MAD relaxed them, and then, with every mass set to 25 u, melted the middle of the stack at 5000 K, held it at 3200 K for 4.5 ps, cooled it to 1400 K in 9 ps and then to 100 K, and relaxed it. r²SCAN at 500 eV (PAW, Γ point, dipole correction) then relaxed it for up to 12 steps, towards 0.12 eV/Å. Atoms tagged 0 stayed where the potentials put them, and those tagged 2 moved as one body. The undoped stacks' and crystalline oxides' values were calculated beforehand in the DFT code, with the same PAW files. A threshold shift is the vacuum step of a blank, which is the same stack with a layer of HfO₂, less this stack's. In trials with C alone, no chain of bonds joined the silica to the hafnia in 12 of 16 cells. The shift of such a cell is that of two separate faces with the oxide between them, and not of a bonded gate stack. About half of the carbon was free CO₂.", "check_against_measurements": "This method missed its check: for six elements, differences between mean shifts were 0.32 V off, where 0.25 was allowed and predicting no change gives 0.44. That supports a large change's direction, and not its size. The other quantities are unchecked.", "limits": "There is no silicon channel, gate metal or fixed charge, and the layer was put at the interface by hand. The potentials have no explicit long-range electrostatics. PET-MAD's energies favour large dipoles more than r²SCAN's do, so it probably exaggerates differences between layers. The slab's free faces can set its gap. The melt's height is fixed by an assumed volume for each oxide, which the added thickness mostly repeats.", "note": "This is one small glass. Its step scatters from glass to glass by 0.6 to 1.2 V, depending on the layer, so only the mean of many is a prediction. A state's shares are as the DFT code divides it among the atoms, and another division would give other shares.", "zero_of_the_shifts": "The blank only adds HfO₂ to HfO₂, which should shift nothing, yet its vacuum step lies 0.26 ± 0.05 V from that of the stack with no layer, for an unknown cause. So the zero of these shifts is unsure by about that much, and those from the blank were mostly more negative than the measured ones.", "threshold_shift_of_all_cells_V": {"mean": -0.28, "standard_error": 0.088, "cells": 122, "mean_from_the_stack_with_no_layer": -0.017}, "r2SCAN": {"vacuum_step_hafnia_less_silica_eV": -2.213, "slab_gap_eV": 3.91, "highest_filled_state_shares": {"O": 0.96, "Si": 0.01, "Hf": 0.0, "C": 0.03, "Ta": 0.01}, "lowest_empty_state_shares": {"O": 0.37, "Si": 0.0, "Hf": 0.42, "C": 0.0, "Ta": 0.21}, "threshold_shift_V": 0.791, "largest_force_left_eV_per_angstrom": 1.04, "dopants": {"C": {"effective_coordination_number": 2.22, "oxygen_bond_angstrom": 1.183, "share_of_its_oxygens_on_Si": 0.11, "share_of_its_oxygens_on_Hf": 0.0}, "Ta": {"effective_coordination_number": 4.87, "oxygen_bond_angstrom": 1.923, "share_of_its_oxygens_on_Si": 0.25, "share_of_its_oxygens_on_Hf": 0.5}}, "Si_O_Si_bridges": 45, "oxygens_on_one_Si": 6, "O_O_bonds": 0}, "structure_from_the_learned_potentials": {"cell_angstrom": [10.5, 10.5, 30.0], "elements": "O O Si O O O O O O Si Si O Si Si Si O O O Si O O O Si O O O Si Si O O Si O O O Si O Si O O Si O O O O O Si O Si O Si Si O O Si Si Si O O O O O Si O O O O Si Si O O O O Hf Hf O Hf O O Hf O Hf O O Hf Hf O Hf O Hf O O O O O O Hf O O O O O Hf O Hf O O Hf Hf O O Hf O O O O O O O O O Hf O O O O Hf O O Hf Hf Hf O O Hf O Hf Hf O O O O O Hf O O O O O C Ta Ta O O O Ta O O O C O O O O O O C C O O Ta", "tags": "10000100011111010100010000011110100100011101110110011100100100010010101011121212111122212122221111112211112121212221212212112212111122222222112211111111111111111111111111", "positions_angstrom": [[5.126, 3.968, 10.2], [2.27, 1.735, 8.415], [4.449, 5.534, 6.217], [8.019, 7.15, 5.225], [8.524, 3.012, 6.449], [0.44, 4.751, 10.547], [5.318, 6.712, 5.476], [0.569, 9.319, 8.665], [6.514, 10.289, 7.715], [3.072, 0.781, 9.643], [3.036, 7.052, 11.97], [5.793, 8.892, 9.756], [2.517, 1.997, 12.208], [5.389, 0.259, 14.819], [6.81, 8.898, 8.532], [6.972, 4.839, 12.143], [5.598, 1.404, 5.852], [8.346, 8.972, 9.131], [6.651, 0.181, 6.117], [6.735, 7.722, 7.422], [9.37, 0.597, 7.868], [5.565, 10.455, 13.16], [8.494, 4.187, 7.562], [1.124, 5.967, 8.34], [9.398, 8.479, 6.916], [2.342, 7.92, 7.194], [1.857, 1.486, 6.827], [9.48, 4.229, 10.133], [4.578, 0.894, 10.455], [3.796, 5.607, 12.069], [7.57, 3.339, 12.294], [7.057, 4.287, 8.262], [5.923, 6.325, 10.135], [2.818, 5.676, 6.123], [5.484, 4.293, 8.607], [2.658, 3.418, 11.483], [4.62, 2.615, 6.35], [8.17, 0.663, 5.68], [8.886, 5.684, 7.146], [5.678, 7.784, 10.894], [9.31, 0.685, 14.773], [7.076, 7.524, 11.76], [1.88, 10.378, 6.595], [4.266, 8.059, 11.616], [1.682, 2.034, 13.603], [1.543, 5.711, 9.852], [4.791, 5.529, 7.812], [3.747, 4.45, 10.913], [6.447, 2.218, 12.03], [1.972, 9.331, 7.828], [1.638, 6.504, 6.874], [8.818, 3.202, 11.223], [3.914, 0.774, 15.246], [7.246, 6.014, 11.085], [9.27, 1.555, 6.545], [6.573, 7.714, 5.803], [1.865, 6.981, 10.83], [0.367, 1.914, 6.268], [4.869, 4.063, 5.617], [4.01, 1.817, 12.779], [4.868, 2.918, 7.951], [9.285, 6.987, 6.263], [3.149, 9.836, 8.82], [8.548, 5.598, 10.219], [9.59, 3.572, 8.59], [6.321, 9.27, 5.33], [5.232, 1.126, 12.0], [9.541, 9.507, 8.172], [2.119, 0.957, 10.996], [3.066, 2.214, 6.03], [2.965, 5.019, 9.634], [0.346, 6.641, 5.872], [4.686, 4.369, 20.663], [8.352, 4.608, 20.532], [10.13, 0.28, 21.124], [3.112, 0.632, 23.238], [10.461, 5.988, 16.825], [8.362, 9.724, 22.759], [5.026, 9.334, 20.654], [6.611, 7.319, 24.773], [10.347, 4.135, 17.38], [6.188, 4.42, 15.939], [10.096, 5.454, 21.2], [6.725, 1.539, 19.299], [10.112, 5.88, 23.249], [3.108, 4.506, 24.723], [8.365, 3.215, 24.346], [3.233, 5.757, 21.022], [4.863, 8.467, 24.343], [4.363, 5.037, 18.562], [1.363, 6.996, 22.957], [4.86, 1.75, 22.953], [4.862, 6.998, 22.955], [3.11, 9.756, 24.706], [4.934, 0.163, 19.093], [8.388, 9.554, 20.636], [1.872, 0.006, 18.843], [8.801, 3.056, 16.704], [8.069, 3.319, 13.845], [10.082, 8.437, 20.054], [10.11, 7.318, 24.772], [3.112, 5.879, 23.249], [3.062, 8.417, 20.526], [1.364, 4.727, 20.506], [2.848, 3.24, 20.532], [0.546, 3.587, 19.147], [6.611, 5.882, 23.246], [3.31, 1.52, 19.488], [10.116, 2.065, 24.766], [6.448, 1.496, 15.027], [8.362, 8.47, 24.344], [3.41, 2.387, 17.646], [8.367, 4.474, 22.766], [1.366, 1.75, 22.947], [1.357, 9.721, 22.759], [6.51, 5.296, 20.986], [6.614, 9.762, 24.715], [5.126, 2.579, 19.957], [4.867, 9.722, 22.76], [10.117, 4.508, 24.724], [1.254, 9.633, 20.608], [3.112, 2.062, 24.773], [6.815, 8.421, 20.893], [0.049, 8.851, 17.316], [4.857, 4.472, 22.767], [4.861, 3.215, 24.348], [8.897, 5.356, 18.799], [6.612, 4.508, 24.717], [3.315, 7.014, 19.097], [6.435, 8.905, 17.715], [9.81, 7.135, 18.285], [8.068, 2.779, 19.976], [8.36, 6.998, 22.955], [10.114, 0.63, 23.24], [6.612, 2.068, 24.769], [1.362, 8.465, 24.344], [6.612, 0.633, 23.241], [3.114, 7.316, 24.775], [10.111, 9.76, 24.714], [8.363, 1.749, 22.953], [8.022, 7.838, 17.798], [3.045, 0.398, 21.154], [1.365, 3.214, 24.345], [1.362, 4.47, 22.764], [3.773, 7.526, 14.854], [6.668, 0.472, 21.114], [6.65, 6.796, 14.396], [2.203, 7.632, 13.258], [6.196, 6.891, 15.44], [7.349, 3.013, 15.576], [2.414, 2.152, 15.391], [5.951, 9.661, 15.904], [9.292, 8.946, 14.178], [3.777, 3.609, 15.518], [4.708, 3.704, 17.138], [6.175, 2.486, 17.489], [1.476, 0.742, 16.243], [7.618, 0.315, 10.852], [9.306, 10.062, 14.472], [1.923, 8.772, 15.124], [9.807, 0.004, 11.532], [7.642, 10.274, 18.779], [1.179, 3.357, 16.124], [2.862, 8.19, 17.601], [5.785, 7.007, 16.534], [8.712, 0.155, 11.193], [2.712, 7.958, 14.477], [1.4, 6.304, 19.197], [5.16, 7.993, 19.003], [1.675, 9.508, 16.972]]}, "structure_after_r2SCAN": {"cell_angstrom": [10.5, 10.5, 30.0], "elements": "O O Si O O O O O O Si Si O Si Si Si O O O Si O O O Si O O O Si Si O O Si O O O Si O Si O O Si O O O O O Si O Si O Si Si O O Si Si Si O O O O O Si O O O O Si Si O O O O Hf Hf O Hf O O Hf O Hf O O Hf Hf O Hf O Hf O O O O O O Hf O O O O O Hf O Hf O O Hf Hf O O Hf O O O O O O O O O Hf O O O O Hf O O Hf Hf Hf O O Hf O Hf Hf O O O O O Hf O O O O O C Ta Ta O O O Ta O O O C O O O O O O C C O O Ta", "tags": "10000100011111010100010000011110100100011101110110011100100100010010101011121212111122212122221111112211112121212221212212112212111122222222112211111111111111111111111111", "positions_angstrom": [[5.132, 3.898, 10.185], [2.27, 1.735, 8.415], [4.449, 5.534, 6.217], [8.019, 7.15, 5.225], [8.524, 3.012, 6.449], [0.492, 4.729, 10.569], [5.318, 6.712, 5.476], [0.569, 9.319, 8.665], [6.514, 10.289, 7.715], [3.127, 0.785, 9.557], [3.082, 6.969, 11.823], [5.885, 8.838, 9.831], [2.697, 1.888, 12.174], [5.548, -0.166, 14.418], [6.81, 8.898, 8.532], [6.993, 4.536, 12.031], [5.598, 1.404, 5.852], [8.342, 9.005, 9.131], [6.651, 0.181, 6.117], [6.735, 7.722, 7.422], [9.37, 0.597, 7.868], [5.59, 10.166, 12.74], [8.494, 4.187, 7.562], [1.124, 5.967, 8.34], [9.398, 8.479, 6.916], [2.342, 7.92, 7.194], [1.857, 1.486, 6.827], [9.55, 4.179, 10.133], [4.674, 0.855, 10.205], [3.806, 5.531, 11.939], [7.683, 3.061, 12.144], [7.057, 4.287, 8.262], [5.981, 6.249, 10.13], [2.818, 5.676, 6.123], [5.484, 4.293, 8.607], [2.649, 3.365, 11.576], [4.62, 2.615, 6.35], [8.17, 0.663, 5.68], [8.886, 5.684, 7.146], [5.756, 7.692, 10.934], [9.143, -0.857, 14.69], [7.079, 7.307, 11.869], [1.88, 10.378, 6.595], [4.327, 7.977, 11.627], [1.887, 1.709, 13.556], [1.581, 5.63, 9.803], [4.791, 5.529, 7.812], [3.725, 4.317, 10.868], [6.725, 1.852, 11.646], [1.972, 9.331, 7.828], [1.638, 6.504, 6.874], [8.998, 3.069, 11.169], [4.107, 0.417, 14.876], [7.261, 5.83, 11.115], [9.27, 1.555, 6.545], [6.573, 7.714, 5.803], [1.988, 6.971, 10.629], [0.367, 1.914, 6.268], [4.869, 4.063, 5.617], [4.273, 1.806, 12.555], [4.868, 2.918, 7.951], [9.285, 6.987, 6.263], [3.149, 9.836, 8.82], [8.598, 5.526, 10.255], [9.59, 3.572, 8.59], [6.321, 9.27, 5.33], [5.365, 0.967, 11.718], [9.541, 9.507, 8.172], [2.254, 0.912, 10.939], [3.066, 2.214, 6.03], [2.921, 4.794, 9.566], [0.346, 6.641, 5.872], [4.682, 3.584, 20.327], [8.378, 3.787, 20.173], [10.038, -0.607, 20.791], [3.067, -0.264, 22.889], [10.333, 5.457, 16.504], [8.316, 8.827, 22.41], [4.855, 8.495, 20.274], [6.565, 6.422, 24.424], [10.504, 3.662, 17.253], [6.395, 3.799, 16.076], [10.099, 4.654, 20.863], [6.724, 0.717, 18.938], [10.066, 4.983, 22.9], [3.062, 3.609, 24.374], [8.32, 2.318, 23.997], [3.176, 4.911, 20.678], [4.818, 7.57, 23.994], [4.426, 4.35, 18.343], [1.318, 6.099, 22.608], [4.815, 0.854, 22.604], [4.817, 6.101, 22.606], [3.064, 8.859, 24.357], [4.879, -0.63, 18.717], [8.238, 8.708, 20.3], [1.695, -0.68, 18.603], [9.064, 2.43, 16.419], [8.097, 2.993, 13.713], [9.942, 7.593, 19.625], [10.065, 6.421, 24.423], [3.067, 4.982, 22.9], [2.861, 7.507, 20.167], [1.306, 3.729, 20.212], [2.87, 2.344, 20.229], [0.21, 2.676, 19.03], [6.566, 4.986, 22.897], [3.26, 0.68, 19.128], [10.07, 1.169, 24.417], [6.746, 0.922, 14.64], [8.317, 7.573, 23.995], [3.471, 1.556, 17.311], [8.322, 3.578, 22.417], [1.321, 0.853, 22.598], [1.312, 8.825, 22.41], [6.511, 4.439, 20.674], [6.569, 8.865, 24.366], [5.124, 1.926, 19.305], [4.822, 8.826, 22.411], [10.071, 3.611, 24.375], [1.116, 8.75, 20.265], [3.067, 1.166, 24.424], [6.663, 7.575, 20.494], [-0.356, 8.418, 17.08], [4.812, 3.575, 22.418], [4.816, 2.318, 23.999], [8.77, 4.773, 18.506], [6.567, 3.612, 24.368], [3.145, 6.139, 18.708], [6.157, 8.269, 17.234], [9.341, 6.566, 17.732], [8.027, 1.958, 19.627], [8.315, 6.102, 22.606], [10.068, -0.266, 22.89], [6.566, 1.172, 24.42], [1.317, 7.569, 23.995], [6.566, -0.264, 22.892], [3.069, 6.419, 24.426], [10.066, 8.863, 24.365], [8.318, 0.853, 22.604], [7.593, 7.028, 17.027], [3.118, -0.52, 20.787], [1.319, 2.318, 23.996], [1.317, 3.574, 22.415], [3.568, 7.881, 14.69], [6.608, -0.355, 20.754], [5.699, 5.803, 13.973], [2.111, 7.329, 13.09], [5.402, 6.069, 15.035], [7.517, 2.437, 15.434], [2.575, 1.6, 15.355], [5.957, 9.109, 15.447], [8.86, 7.377, 14.268], [3.974, 3.107, 15.491], [4.907, 2.941, 17.058], [6.35, 1.572, 17.09], [1.573, 0.128, 16.012], [8.964, -0.074, 11.698], [9.011, 8.505, 14.495], [1.39, 8.217, 14.908], [11.012, -1.0, 12.255], [7.526, 9.388, 18.409], [1.388, 2.879, 16.104], [2.332, 7.425, 17.41], [5.118, 6.337, 16.139], [9.994, -0.535, 11.97], [2.432, 7.819, 14.268], [1.513, 4.92, 18.592], [4.917, 7.264, 18.567], [1.34, 8.897, 16.774]]}, "run_times": ["melt and quench of 2 cells with the learned potential PET-MAD, 64 runs (170 atoms): 2,721 to 7,234 s each on 4 vCPUs (AMD EPYC, Intel Xeon).", "r²SCAN relaxation, 125 runs (170 atoms): 143 to 1,451 s each on 16 vCPUs (AMD EPYC, Intel Xeon).", "HSE06 single point, 4 runs (170 atoms): 526 to 774 s each on 16 vCPUs (AMD EPYC, Intel Xeon)."]}